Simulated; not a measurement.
{"formula": "GdIn3", "space_group": "Pm-3m", "property": "magnetic ground state among collinear orders", "method": {"name": "r²SCAN", "program": "dft", "known_error": "On compounds whose moments are Gd's in our tests, it told rightly whether a magnet has a net moment or is an antiferromagnet in 74 of 88, and gave a net moment to 14 of the 68 antiferromagnets. Its competing phases and elements may have used one too. Put on one zero, their energies agreed within 0.13 meV per atom in nine of ten, but about one magnetic run in fifty ended in another state."}, "notes": ["The moments are spins alone, and a site's is that within a sphere whose radius is about 0.4 of its atom's shortest bond.", "r²SCAN can choose the wrong magnetic order in a metal."], "caution": "Some of these results are doubtful; see the notes after them.", "values": {"magnetic_order": "antiferromagnetic", "kind_of_order_is_decided_in_this_method": true, "net_moment_μB_per_formula_unit": 0.0, "site_moments_μB": {"Gd": [7.22, -7.22]}, "list_of_orders": [{"order": "the ground state's order (spins opposed in 2/3 of the Gd–Gd pairs at 4.63 Å)", "energy_meV_per_magnetic_atom": -27}, {"order": "spins opposed in 1/3 of the Gd–Gd pairs at 4.63 Å", "energy_meV_per_magnetic_atom": -23}, {"order": "spins opposed in all of the Gd–Gd pairs at 4.63 Å", "energy_meV_per_magnetic_atom": -3.5}, {"order": "parallel spins", "energy_meV_per_magnetic_atom": 0}]}, "structure": {"cell": {"a": 4.632}, "sites": [["Gd", "1a", 0, 0, 0], ["In", "3c", 0, 0.5, 0.5]], "relaxed_in": "r²SCAN", "starting_structure": "a calculated one from the Materials Project"}, "measured": ["The measured magnetic order is antiferromagnetic, down to 2 K, by magnetic susceptibility, on a single crystal, in a C-type pattern, as reported earlier (Kumar et al., arXiv:2612.11246, 2026).", "A real order can be non-collinear, or repeat over a longer distance than any of the few arrangements that are calculated."], "ground_state": {"method": "r²SCAN", "program": "dft", "energy_above_hull_meV_per_atom": 0}, "notes_on_the_results": {"notes": ["By their coarse meshes of k-points, the list's energies can be several meV off.", "Spins are opposed in 2/3 of the Gd–Gd pairs at 4.63 Å and in 2/3 at 6.55 Å. The spins form alternating (110) layers, 3.3 Å apart.", "This is the lowest state found from four collinear starts. The list's distances and energies, per Gd, are from rougher runs with fewer k-points, on the structure relaxed from parallel spins. With the full k-points, and relaxed only where that promised a gain, this state lies 41 meV per Gd below parallel spins. Relaxing this order promised next to no gain, so its structure is the one to which the parallel start relaxed."]}}